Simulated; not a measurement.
{"formula": "Cs2CO3", "space_group": "Pnma", "property": "band gap", "method": {"name": "HSE06, without phonons or spin–orbit coupling, but for the values that name the coupling", "program": "dft"}, "values": {"band_gap_eV": 4.78, "gap_type": "direct", "valence_top_at": "Γ", "conduction_bottom_at": "Γ", "least_direct_gap_eV": 4.78, "band_gap_with_spin_orbit_eV": 4.78}, "structure": {"cell": {"a": 8.045, "b": 6.225, "c": 10.48}, "sites": [["Cs", "4c", 0.0167, 0.25, 0.2172], ["Cs", "4c", 0.1707, 0.25, 0.5846], ["C", "4c", 0.269, 0.25, 0.9182], ["O", "4c", 0.3109, 0.25, 0.0377], ["O", "8d", 0.2496, 0.5698, 0.3586]], "relaxed_in": "r²SCAN", "starting_structure": "a calculated one from the Materials Cloud three-dimensional crystals database, as copied in the data set Massive Atomic Diversity"}, "ground_state": {"method": "r²SCAN", "program": "dft", "energy_above_hull_meV_per_atom": 0, "band_gap_eV": 3.69, "magnetic_order": "none"}, "notes_on_the_results": {"notes": ["Spin–orbit coupling doesn't change the gap in r²SCAN on this structure, and so is taken not to change HSE06's."], "on_the_method": {"known_error": "In our tests on crystals other than halides to which it gave 4 to 6 eV, HSE06 missed 14 measured band gaps by 0.4 eV on average, nearly always too narrow, and 28 edges of absorption by as much, either way."}}, "run_times": {"this_property": ["HSE06 single point with band energies (24 atoms, 12 k-points, bands at 6 k-points): 33 s on 16 vCPUs (AMD EPYC).", "r²SCAN+SOC single point with band energies (24 atoms, 24 k-points, with a search for the band edges over many further k-points): 27 s on 16 vCPUs (AMD EPYC).", "Together these used 16 vCPU-minutes.", "Of these, the runs added for a study of the band edges with spin–orbit coupling (methods run: r²SCAN+SOC) used 7.2 vCPU-minutes.", "A calculation may also rest on runs that weren't added for it."]}}